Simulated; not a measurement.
{"formula": "YMgAl", "space_group": "P-62m", "property": "plasma frequency and Fermi velocity", "method": {"name": "r²SCAN", "program": "The DFT code and BoltzTraP2 26.3.1", "known_error": "In our tests on 28 metals, its plasma frequencies missed the measured ones by 13% in the median and were mostly too high, most of all in the magnets Fe and FeSn, at 1.7 and 2.6 times the measured."}, "notes": ["BoltzTraP2 interpolated the bands from 1365 irreducible k-points. The sums over the Fermi surface are at 300 K, without spin–orbit coupling. The plasma frequency is Drude's, unscreened. All electrons are taken to have one mean free path λ, which isn't calculated. Correlations that make electrons heavier are left out."], "caution": "The crystal's structure or ground state is in some doubt; see the notes after the results.", "values": {"plasma_frequency_eV": 1.82, "rms_fermi_velocity_1e5_m_per_s": 4.32, "resistivity_times_mean_free_path_1e-16_ohm_m2": 67.2, "lowest_plasma_frequency_eV": 1.44, "highest_plasma_frequency_eV": 2.4, "resistivity_times_mean_free_path_along_best_axis_1e-16_ohm_m2": 40.2, "resistivity_times_mean_free_path_along_worst_axis_1e-16_ohm_m2": 101}, "structure": {"cell": {"a": 7.362, "c": 4.551}, "sites": [["Y", "3f", 0.4333, 0, 0], ["Mg", "3g", 0.7591, 0, 0.5], ["Al", "1a", 0, 0, 0], ["Al", "2d", "1/3", "2/3", 0.5]], "relaxed_in": "r²SCAN", "starting_structure": "a calculated one from the Materials Project"}, "ground_state": {"method": "r²SCAN", "program": "dft", "energy_above_hull_meV_per_atom": 0, "magnetic_order": "none"}, "notes_on_the_results": {"notes": ["The plasma frequency is 1.44 eV in the ab plane and 2.40 along c, with a root mean square of 1.82.", "The resistivity times λ is 101 × 10⁻¹⁶ Ω m² in the ab plane and 40.2 along c, with a harmonic mean of 67.2.", "The remaining notes are on the crystal's structure and ground state.", "Learned potentials relaxed some other structures of this formula and put them higher, and DFT didn't calculate them, so one may still be lower."]}, "run_times": {"this_property": ["r²SCAN single point with band energies, 2 runs (9 atoms, 243 k-points): 18 s (bands at 48 k-points) and 24 s (bands at 96 k-points) on 4 vCPUs (AMD EPYC).", "r²SCAN single point with band energies, 7 runs (9 atoms, 243 k-points): from 10 s (bands at 231 k-points) to 60 s (bands at 1,365 k-points) on 16 vCPUs (AMD EPYC), summing to 2.5 min.", "BoltzTraP2, band interpolation and Boltzmann transport, 5 runs (9 atoms, 6 bands): from 5 s (48 irreducible k-points) to 19 s (1,365 irreducible k-points) on 4 vCPUs (AMD EPYC), summing to 40 s.", "Together these used 46 vCPU-minutes."]}}